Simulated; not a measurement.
{"formula": "Ba2Rh5Ga4", "space_group": "Fmmm", "property": "electric field gradients and quadrupole couplings", "method": {"name": "r²SCAN", "program": "dft", "known_error": "In our tests on 74 crystals, 83 quadrupole couplings of various elements lay typically 10% from the measured ones, and within 25% four times in five, though small ones can be far off."}, "notes": ["The gradients are for atoms at rest. Vzz is the tensor's principal value of largest size. A coupling is the size of eQVzz/h, for the isotope's tabulated quadrupole moment Q (Stone, IAEA, INDC(NDS)-0833, 2021). A site's number counts its element's sites in the structure's order."], "caution": "Some of these results are doubtful; see the notes after them.", "values": {"sites": {"Ba": {"Vzz_1e21_V_per_m2": 12.6, "asymmetry": 0.73, "isotope": "137Ba", "quadrupole_coupling_size_MHz": 72.1, "highest_NQR_line_MHz": 39.1}, "Rh1": {"Vzz_1e21_V_per_m2": -2.61, "asymmetry": 0.88}, "Rh2": {"Vzz_1e21_V_per_m2": -5.79, "asymmetry": 0.73}, "Rh3": {"Vzz_1e21_V_per_m2": -10.4, "asymmetry": 0.11}, "Ga": {"Vzz_1e21_V_per_m2": -8.88, "asymmetry": 0.71, "Vzz_axis": "at 38° to its shortest bond (to Rh)", "isotope": "69Ga", "quadrupole_coupling_size_MHz": 36.7, "highest_NQR_line_MHz": 19.9}}}, "structure": {"cell": {"a": 6, "b": 10.36, "c": 14.025}, "sites": [["Ba", "8i", 0, 0, 0.3691], ["Rh", "4a", 0, 0, 0], ["Rh", "8e", 0.25, 0.25, 0], ["Rh", "8f", 0.25, 0.25, 0.25], ["Ga", "16m", 0, 0.1611, 0.1288]], "relaxed_in": "r²SCAN", "starting_structure": "a calculated one from the Alexandria database"}, "ground_state": {"method": "r²SCAN", "program": "dft", "energy_above_hull_meV_per_atom": 32, "magnetic_order": "none"}, "notes_on_the_results": {"notes": ["By Löwdin's projections, Ga's p orbital along the axis of Vzz holds 0.78 electrons, and the two across it 0.65 each on average. These counts move charge from anions to cations, so they compare only between sites with like neighbours, and to about 0.03 electron. In our tests an imbalance of under 0.2 electron followed the gradient poorly.", "At Ba, Rh1, Rh2 and Rh3, a coarser mesh of k-points may change the gradient by up to a quarter, or by 0.04 × 10²¹ V/m² where it is small.", "Where the asymmetry is near 1, Vzz's sign and axis say little."]}, "run_times": {"this_property": ["r²SCAN single point with electric field gradients (11 atoms, 864 k-points): 19 s on 16 vCPUs (AMD EPYC).", "r²SCAN single point with electric field gradients (11 atoms, 384 k-points): 35 s on 4 vCPUs (AMD EPYC).", "r²SCAN single point (11 atoms, 384 k-points): 49 s on 4 vCPUs (AMD EPYC).", "Together these used 11 vCPU-minutes."]}}